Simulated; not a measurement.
{"step": "AlH(CH3)2* → AlH(CH3)* + CH3*", "covered_by": "Me-amd*, 4 in the cell, or 2.2 a nm²", "abbreviations": {"Me-amd": "N,N'-dimethylacetamidinate, C4H9N2"}, "face": "θ-CuAl₂(001)", "about": "Part of a network of reactions for the thermal atomic layer deposition of CuAl2 on itself. The slab was cut from the crystal at rev-vdW-DF2's lattice (a = 6.044, c = 4.870 Å), and is 7.1 Å thick, with its lowest 55% of atoms held and Al outermost. In rev-vdW-DF2 it had the lowest surface energy of 29 endings of 9 low-index faces that aren't polar, each in its smallest cell, at chemical potentials midway between those of the film's equilibria with its two neighbouring solids. In rev-vdW-DF2's tests of this slab with Cl, CO and an adatom, a finer k-mesh than the energies' moved an energy of adsorption by up to 0.07 eV (5.8%), a wider cell (where the site was the same) by 0.02 eV (1.8%), and more held layers by 0.10 eV (8.0%), where the percentages are of those energies' mean size. The film is taken to be this form of the crystal, though it may grow in another, or be amorphous.", "method": "Plane-wave PAW DFT in our DFT code. rev-vdW-DF2 made the structures and vibrations, from starts that learned potentials proposed, and r²SCAN+rVV10, optB88-vdW and RPBE are single points on those structures. optB88-vdW is close kin to rev-vdW-DF2, so their agreement shows little. RPBE has no dispersion, so it binds large fragments too weakly, to the slab and to each other. A star marks what is adsorbed. Energies are electronic, with no zero-point energy unless they say so. PET-MAD ran with D3 dispersion. The slab is Al80Cu30, with its lowest 60 atoms held, in a cell of 1.83 nm² by 25 Å, with a dipole correction. Its k-mesh is 2×2 shifted for structures and 3×3 for energies, which are extrapolated from a Gaussian smearing of 0.2 eV. Each energy had a search for lower electronic states. rev-vdW-DF2's also tested for a magnet, and the other methods have spin only where it found one. In a bond or a structure the slab's atoms are marked (s) and the layer's (l), and z is from the slab's highest atom under the layer alone. Atoms count as bonded within 1.22 times the sum of their covalent radii plus 0.1 Å, and hollows of different stacking aren't told apart. Wavenumbers are with the slab held still, so by the reduced mass the stretch of a bond to one of its atoms is too low, by up to about half where that atom is much the lighter. The layer is held still too, so the stretch of a heavy atom's bond to one of its light atoms can be several times too low. The layer's copies are spectators, and whatever the equation names is added to them. Every structure has that same count, which stay whole on the slab but are arranged anew, and its energy is taken against the layer alone, as its own search arranged it, which needn't be the lowest way. What is added can squeeze the spectators into the rest of a small cell, which can cost more than on a wide face at this coverage. Only a metal atom that is added, bare or in a complex, may bond to spectators, and not if one of its ligands is their like. Any other bond to one counts as another species, and so as another step. Whether such a layer would form, or last at a process's temperature, isn't tested here. Each reactant and product is at its lowest found, in a cell of its own with the whole layer. But AlH(CH3)2* was sought by landing the free molecule, so a lower form may lie behind a barrier. A path may pass through such a form, and the values still count from the given one.", "the_layer_alone_in_rev-vdW-DF2": {"copies_by_their_bonds": {"N to 1 Al (×2)": 4}}, "search": "The learned potential PET-MAD began 18 scans and 40 guesses with the bonds half made, tried tops in 64 further arrangements of the spectators, and refined the lowest. DFT tried 3 of its lowest paths, and a lower one may exist. Moves between sites, of the spectators too, are taken to be faster than the step.", "known_errors": ["Against 15 barriers of small molecules on Ru, Rh, Ir and NiAl, derived from measurements (three are those of functionals that match molecular beams, one of them RPBE), the mean absolute error was 0.41 eV (46% of the mean size) in rev-vdW-DF2, 0.50 (55%) in r²SCAN+rVV10, 0.35 (39%) in optB88-vdW and 0.16 (18%) in RPBE. On average rev-vdW-DF2 put the 7 from the gas 0.56 eV (77%) too low, the 5 splittings on the surface 0.29 eV (31%) too low and the 3 recombinations 0.28 eV (22%) too high. In rev-vdW-DF2, 29 differences between them of over 0.2 eV (0.87 on average) were 58% off, and 86% had the right sign. So rev-vdW-DF2 missed our pass mark (0.2 eV and 25%, with differences under 50% off and 85% right in sign). RPBE met it. Trends between faces are barely tested. No measured case had a halogen, a precursor or a large ligand, or was on Mo or a silicide.", "In all 26 whole reactions that were checked against tabulated enthalpies (of metal halides, carbonyls and RuO₄), all four methods put the way from the gaseous precursor to the film too far uphill, by a mean 1.6 to 1.9 eV a molecule (47% to 57% of the mean size). Their spread doesn't show this error, and how it's shared among the steps is unknown.", "That check is of clean faces. Among spectators only two values were checked, water's binding among O on Ru and CO's barrier to burning among O on Rh (with 0.44 of a layer, against the measured 0.5), and the mean absolute error was 0.18 eV (20% of the mean size) in rev-vdW-DF2, 0.33 (37%) in r²SCAN+rVV10, 0.18 (21%) in optB88-vdW and 0.27 (30%) in RPBE. These are too few for a pass.", "A lower arrangement may exist. A fragment that is no step's reactant has seldom had such a start.", "Of 161 random states and tops on covered faces, a search twice as long from another seed found one lower by over 0.1 eV for 29 (18%), by 1.12 eV at most, and only a higher one for 25. It found one for 1 of the 2 that had none.", "In 14 random cases with no spin in the narrower cells, VASP's r²SCAN+rVV10 gave the saddles' heights over their two ends within 0.008 eV of this program's on average (1.0% of their mean size), and 0.04 eV at worst."], "outcome": "The top is a saddle that was converged on DFT's forces, with a negative curvature along its mode. DFT relaxations from its two sides gave the structures before and after it. Those could stop at 0.05 eV/Å, so either may be a shelf and no true minimum.", "top_above_the_reactants_eV": {"covered": {"rev-vdW-DF2": 0.54, "r²SCAN+rVV10": 0.56, "optB88-vdW": 0.55, "RPBE": 0.62, "range": "0.08 eV, 14% of their mean size (0.02 eV without RPBE)"}, "clean": {"rev-vdW-DF2": 0.17, "r²SCAN+rVV10": 0.1, "optB88-vdW": 0.22, "RPBE": 0.28}}, "top_above_the_free_molecule_eV": {"covered": {"rev-vdW-DF2": -1.47, "r²SCAN+rVV10": -1.66, "optB88-vdW": -1.59, "RPBE": -0.19, "range": "1.47 eV, 120% of their mean size (0.19 eV without RPBE)", "signs": "agree"}, "clean": {"rev-vdW-DF2": -1.36, "r²SCAN+rVV10": -1.61, "optB88-vdW": -1.34, "RPBE": -0.69}}, "top_above_the_products_eV": {"covered": {"rev-vdW-DF2": 0.38, "r²SCAN+rVV10": 0.24, "optB88-vdW": 0.46, "RPBE": 0.56, "range": "0.32 eV, 78% of their mean size (0.22 eV without RPBE)"}, "clean": {"rev-vdW-DF2": 0.24, "r²SCAN+rVV10": 0.07, "optB88-vdW": 0.37, "RPBE": 0.47}}, "reaction_energy_eV": {"covered": {"r²SCAN+rVV10": 0.32, "optB88-vdW": 0.09, "RPBE": 0.06, "signs": "agree"}, "clean": {"rev-vdW-DF2": -0.07, "r²SCAN+rVV10": 0.03, "RPBE": -0.19}}, "rise_of_the_top_from_the_clean_face_eV": {"rev-vdW-DF2": -0.11, "r²SCAN+rVV10": -0.05, "optB88-vdW": -0.25, "RPBE": 0.5, "range": "0.75 eV, 330% of their mean size (0.20 eV without RPBE)", "signs": "differ, but only by RPBE's"}, "entrance": "PET-MAD pressed the molecule through the layer onto the slab and lifted it off in several ways, and DFT relaxed only the highest point of the lowest one or two, with the height of its centre held and springs that keep its bonds from stretching far, which can raise it. A point whose layer then moved by over 0.8 Å is passed over, so the easiest way in may be lower. It lay 6.4 Å from the slab, and at -0.28 eV against the free molecule in rev-vdW-DF2. So no clear barrier over the gas was seen, but the potential may hide one further in.", "rates": {"about": "By transition-state theory, at kT/h over the highest in free energy of the top and the two sides, with no tunnelling, diffusion or count of equivalent paths. Where two fragments meet, a constant is per site, and is to be multiplied by both coverages. The adsorbate's atoms vibrate harmonically on a rigid slab, with imaginary modes and those under 50 cm⁻¹ raised to that, which understates the entropy of what is loosely bound. They leave out the layer's own vibrations and the entropy of its arrangements.", "°C": [200, 300, 400], "forward": {"rev-vdW-DF2_zero_point_change_to_the_top_eV": -0.02, "rev-vdW-DF2_prefactor_over_the_top_at_300_°C_per_s": "3.2e+12", "log10_rate_constant_per_s": {"rev-vdW-DF2": [7.0, 7.9, 8.6], "r²SCAN+rVV10": [6.7, 7.7, 8.5], "optB88-vdW": [6.8, 7.8, 8.5], "RPBE": [6.1, 7.2, 8.0], "range": [0.9, 0.7, 0.6], "range_without_RPBE": [0.3, 0.2, 0.1]}}, "backward": {"rev-vdW-DF2_zero_point_change_to_the_top_eV": 0.0, "rev-vdW-DF2_prefactor_over_the_top_at_300_°C_per_s": "4.2e+12", "log10_rate_constant_per_s": {"rev-vdW-DF2": [8.6, 9.3, 9.8], "r²SCAN+rVV10": [10.1, 10.5, 10.8], "optB88-vdW": [7.7, 8.6, 9.2], "RPBE": [6.7, 7.7, 8.5], "range": [3.4, 2.8, 2.3], "range_without_RPBE": [2.4, 1.9, 1.6]}}, "from_the_gas": {"about": "Of an ideal gas that is trapped at every collision, and then either leaves or takes this step, on 15 sites a nm². It assumes a free way to where the path begins, which may be a ready hole in the layer, so the real chance may be orders of magnitude lower.", "collisions_per_site_and_s_at_10_Pa": [11000.0, 9600.0, 8900.0], "log10_chance_per_collision_if_the_way_in_is_free": {"rev-vdW-DF2": [0.0, 0.0, 0.0], "r²SCAN+rVV10": [0.0, 0.0, 0.0], "optB88-vdW": [0.0, 0.0, 0.0], "RPBE": [-4.4, -4.5, -4.6], "range": [4.4, 4.5, 4.6], "range_without_RPBE": [0.0, 0.0, 0.0]}}}, "in_rev-vdW-DF2": {"apart": {"AlH(CH3)2*": "Al to 3 Al; H to 1 Al", "AlH(CH3)*": "Al to 3 Al; H to 1 Al", "CH3*": "C to 1 Al"}, "along_the_path": {"before": {"eV_against_the_top_on_the_structures_mesh": -0.53, "parting_Al1–C2_Å": 2.0, "bonded": "Al to 3 Al; H to 1 Al"}, "top": {"eV_against_the_top_on_the_structures_mesh": 0.0, "parting_Al1–C2_Å": 2.79, "bonded": "Al to 3 Al; C to 1 Al; H to 1 Al"}, "after": {"eV_against_the_top_on_the_structures_mesh": -0.19, "parting_Al1–C2_Å": 3.72, "bonded": "Al to 3 Al and 1 Cu; C to 1 Al; H to 1 Al"}}, "at_the_top": {"bonds_to_the_slab_Å": {"Al1–Al(s)": [2.48, 2.88, 3.13], "C2–Al(s)": [2.06], "H10–Al(s)": [1.81]}, "own_bonds_Å": {"Al1–C6": 1.98, "Al1–H10": 1.69}, "bader_charge_e": "not given, as its basins were doubtful", "work_function_eV": {"the_layer_alone": 2.27, "with_it": 2.38}, "wavenumbers_cm-1": "68i 65 79 125 147 177 188 247 286 406 528 533 599 613 625 631 1076 1132 1147 1391 1394 1403 1412 1498 2893 2925 2959 2983 2997 3010", "to_the_nearest_spectators_Å": ["H5–H(l) 2.17", "H3–C(l) 2.70", "H9–H(l) 3.15"], "structure_Å": "Al1 0.00 0.00 1.61; C2 -0.14 2.74 2.10; H3 0.71 2.22 2.58; H4 -0.05 3.80 2.39; H5 -1.07 2.37 2.56; C6 -0.40 -0.53 3.48; H7 0.51 -0.68 4.08; H8 -0.99 -1.46 3.49; H9 -1.01 0.25 3.96; H10 1.65 0.28 1.43; Al(s) -1.23 -0.02 -0.55; Al(s) 2.16 0.15 -0.30; Al(s) -0.16 2.71 0.04; H(l) -2.70 3.63 1.85; C(l) 3.15 3.36 2.51; H(l) -4.06 -0.18 3.33"}}, "notes": ["Some of the clean face's values are from a cell of another width."], "run_times": ["a search for a fragment's layers with the learned potential PET-MAD (230 atoms): 6,052 s on 16 vCPUs (AMD EPYC).", "anneals by molecular dynamics, and relaxations with a learned potential, and not DFT (170 atoms): 183 s on one shared H100.", "relaxations with a learned potential, and not DFT (170 atoms): 3 s on one shared H100.", "rev-vdW-DF2 relaxation of a slab in our DFT code, 5 runs (170 atoms): 210 to 326 s each on 16 vCPUs (AMD EPYC).", "rev-vdW-DF2 single point on a slab in our DFT code, with a search for lower electronic states, 6 runs (170 to 180 atoms): 59 to 740 s each on 16 vCPUs (AMD EPYC, Intel Xeon).", "a search for a fragment's poses with the learned potential PET-MAD (120 atoms): 1,030 s on 16 vCPUs (AMD EPYC).", "a search for a step's saddles with the learned potential PET-MAD, 2 runs (120 to 180 atoms): 867 to 2,802 s each on 16 vCPUs (AMD EPYC, Intel Xeon).", "a search for a fragment's poses among spectators with the learned potential PET-MAD (180 atoms): 2,314 s on 16 vCPUs (Intel Xeon).", "rev-vdW-DF2 search for a saddle and its ends in our DFT code, with the learned potential PET-MAD choosing the steps (180 atoms): 4,764 s on 16 vCPUs (Intel Xeon).", "r²SCAN+rVV10 single point on a slab in our DFT code, with a search for lower electronic states, 3 runs (170 to 180 atoms): 363 to 865 s each on 16 vCPUs (Intel Xeon).", "optB88-vdW single point on a slab in our DFT code, with a search for lower electronic states, 3 runs (170 to 180 atoms): 120 to 399 s each on 16 vCPUs (Intel Xeon).", "RPBE single point on a slab in our DFT code, with a search for lower electronic states, 3 runs (170 to 180 atoms): 67 to 144 s each on 16 vCPUs (AMD EPYC, Intel Xeon).", "rev-vdW-DF2 force constants of an adsorbate by finite differences in our DFT code, 2 runs (180 atoms): 672 to 789 s each on 16 vCPUs (AMD EPYC)."]}